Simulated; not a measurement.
{"formula": "Cu3PSe3S", "space_group": "Cm", "property": "a calculation that gave no result", "of": {"calculation": "a switching path"}, "method": {"name": "a switching path, for the crystal as relaxed in r²SCAN", "program": "The DFT code for the ground state"}, "notes": ["The remaining notes are on the crystal's structure and ground state.", "r²SCAN puts Cu's and Ag's filled d levels too high, so such a compound's gap is typically 0.6 to 1.1 eV too narrow, and can close."], "structure": {"cell": {"a": 7.631, "b": 7.695, "c": 6.525, "beta": 125.21}, "sites": [["Cu", "2a", 0, 0, 0], ["Cu", "4b", 0.0215, 0.2646, 0.5257], ["P", "2a", 0.5215, 0, 0.0083], ["Se", "2a", 0.1551, 0, 0.7593], ["Se", "4b", 0.1388, 0.2603, 0.2568], ["S", "2a", 0.6315, 0, 0.7748]], "relaxed_in": "r²SCAN", "starting_structure": "a calculated one from the Open Quantum Materials Database"}, "ground_state": {"method": "r²SCAN", "program": "dft", "energy_above_hull_meV_per_atom": 11, "magnetic_order": "none"}, "notes_on_the_results": {"notes": ["The polarisation would be the change from a reference, a non-polar structure halfway to the reversed crystal, and each one that DFT was given couldn't be relaxed, or changed too far as it relaxed. The search found only far references, which take a large shear, or a shift of over 1.2 Å for some atom or 0.56 Å as a root mean square. A real crystal may well not switch by so long a route. Of three far references that were found, DFT was given only the nearest two.", "The remaining notes are on the crystal's structure and ground state.", "The crystal lies 11 meV per atom above another structure of this formula, one from our own calculations in space group Pmn2_1."]}, "run_times": {"this_calculation": ["The learned potential PET-OMat, screening of polarisation-switching paths (8 atoms, 3 paths): 16 s on 4 vCPUs (AMD EPYC).", "r²SCAN relaxation, 6 runs (8 atoms): from 14 s (288 k-points, 6 steps) to 57 s (560 k-points, 5 steps) on 16 vCPUs, summing to 3.2 min.", "r²SCAN single point (8 atoms, 720 k-points): 45 s on 4 vCPUs (Intel Xeon).", "r²SCAN single point (8 atoms, 560 k-points): 26 s on 16 vCPUs (Intel Xeon).", "Together these used 63 vCPU-minutes."]}}